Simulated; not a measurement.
{"formula": "SrMg2PtAu", "space_group": "I4mm", "property": "Bader charges", "method": {"name": "r²SCAN, with Bader's analysis of the density", "program": "our DFT code", "known_error": "In our tests on over 100 crystals, our DFT code's and VASP's mean charges of an element differed by 0.01 e in the median, and by about 0.3 e at most, in perchlorates, where our DFT code's match a calculation with all the electrons."}, "notes": ["A Bader charge is not an oxidation state: in a salt it's usually smaller, and in an alloy it also counts how the atoms share the space.", "Our own script averages the atoms' charges, and gives any maximum of the density on a bond between two like atoms of a non-metal or metalloid to those atoms.", "Electrons between the atoms, as in an electride, count as an atom's unless the density has a maximum there.", "The values leave out spin–orbit coupling."], "values": {"mean_charges_e": {"Sr": 1.42, "Mg": 1.49, "Pt": -2.43, "Au": -1.97}, "mean_basin_volumes_Å3": {"Sr": 19.5, "Mg": 7.1, "Pt": 40.1, "Au": 39.1}}, "structure": {"cell": {"a": 4.319, "c": 12.112}, "sites": [["Sr", "2a", 0, 0, 0], ["Mg", "4b", 0, 0.5, 0.2403], ["Pt", "2a", 0, 0, 0.6106], ["Au", "2a", 0, 0, 0.3845]], "relaxed_in": "r²SCAN", "starting_structure": "a calculated one from the Open Quantum Materials Database"}, "ground_state": {"method": "r²SCAN", "program": "our DFT code", "energy_above_hull_meV_per_atom": 10, "magnetic_order": "none"}, "run_times": {"this_property": ["Our DFT code, r²SCAN single point with Bader charges (5 atoms, 800 k-points): 12 s on 4 vCPUs (AMD EPYC)."]}}